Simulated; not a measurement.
{"step": "Si–H → bare Si + H in a nearby bond, in a cell of charge +1", "site": "a dangling bond on Si, backed by two Ge and one Si", "place": "0.6 Å into the Si₀.₇₅Ge₀.₂₅ from interface 4, the lower (001) face of Si₀.₇₅Ge₀.₂₅ under SiO₂", "stack": "HfO₂/SiO₂ on Si₀.₇₅Ge₀.₂₅(001)", "series": ["H that leaves one passivated site, to end in a nearby bond (at H116, a dangling bond on Si, backed by two Ge and one Si) in a stack of HfO₂/SiO₂ on Si₀.₇₅Ge₀.₂₅(001), by the charge", "the step X–H → bare X + H in a nearby bond, in a cell of charge +1 (X is the site's own atom), at the dangling bonds in a stack of HfO₂/SiO₂ on Si₀.₇₅Ge₀.₂₅(001)"], "model": "The clean cell has 289 atoms and is 10.9 × 10.9 Å in the plane. It repeats 16 Å of Si₀.₇₅Ge₀.₂₅, 6 Å of amorphous SiO₂, 10 Å of amorphous HfO₂ and 6 Å of amorphous SiO₂, with no vacuum. The cell is a periodic stack of 16 Å of Si₀.₇₅Ge₀.₂₅(001), at Si's r²SCAN lattice in the plane, and 10 Å of amorphous HfO₂, of about 9.5 g/cm³, with 6 Å of amorphous SiO₂ between them on each side. The alloy is ordered, and its outermost plane on each face is all Si. The channel's two faces have 24 Si–O and 4 Si–H bonds, and 2 Si–Si between their own atoms. The film has just enough oxygen to close every shell. The learned potentials NEP89 and PET-MAD melted the film and cooled it over about 160 ps, with restraints that kept the faces' chosen bonds, the layers and a small dipole, and kept it from crystallising. It was chosen from several such quenches for a clean gap and a weak field in the channel, in r²SCAN, as HfO₂/SiO₂ on Si(001), whose elements were then changed. r²SCAN made and undid 12 defects in it, to let it settle, and relaxed its atoms and its period. A real interface has many local structures, and this is only one model.", "method": "Plane-wave PAW DFT in our DFT code, with waves that fade out about a cutoff of 510 eV and end at 561, the one k-point (¼, ¼, ¼) and 0.01 eV of Gaussian smearing. A model of springs sketched routes for this step, with its possible partners and the sides from which they meet. A learned potential followed those, and proposed 4 routes. The meta-GGA r²SCAN took a single point at each one's top, and relaxed the ends of each, with all atoms free in a fixed lattice. It ran a climbing-image nudged elastic band of five inner images on 3 of them, and the one with about the lowest top is given, with a preference for the named bonds and for low ends. The screened hybrid HSE06 then relaxed that route's ends and band again. The values in the double range-separated hybrid HISS are single points on HSE06's structures. A charge's periodic images are removed by this study's own solution of Komsa and Pasquarello's model for layered dielectrics. A band edge is the bulk's in the same functional, lined up by the potential in its layer. Every functional's start, top and end were solved with a search for lower electronic states. This is one step at one site of one model, and another mechanism can be lower. The energies have no vibrations, tunnelling or temperature.", "known_errors": "Against 10 measured activation energies of H₂'s reaction with dangling bonds and of the H's loss, with zero-point terms, HSE06 was 0.35 eV off on average (16% of their size). That missed our marks, but beat predicting no change between like cases. The others' mean misses were: HISS 0.36 eV (17%), r²SCAN 0.39 eV (18%). At the Si and Ge of a channel, its barriers counted from H₂ in the gas were on average 0.33 eV too low (21%), and its energies to free an H atom 0.48 eV too high (18%). Some of the measured barriers count from H₂ dissolved in the oxide, which could move that first error by 0.1 eV (6%) either way. Those are all in Si, SiGe, SiC or SiO₂, and no other material's, passivant's or step's energy was checked. This stack's HSE06 barrier for holes from amorphous HfO₂ into amorphous SiO₂, as a mean over its interfaces, is 0.54 eV (53%) under the median of 2 laboratories' measurements. In 162 cases drawn at random, a wider search from another seed found a top over 0.1 eV lower in r²SCAN for 11, by up to 1.05 eV (65% of its barrier). In 124 cases, VASP's r²SCAN barrier on the same structures differed by 0.01 eV on average (0.9%).", "notes": ["In HSE06, HISS and r²SCAN the start has a hole in the stack's own bands, or on atoms further from the site. Its energy then may depend on this thin cell, so no barrier or reaction energy uses it."], "conventions": "The reaction energy is the end's less the start's. Each is this route's own local minimum, with the reactants or the products side by side, and their lowest form can lie well under it. Atoms keep their numbers in the clean stack, but for added ones and the site's own H, which follow those, and z runs across the layers. Each near atom is given in one periodic image, so a bond may cross the cell's edge. An IAO charge is an atom's charge in our DFT code's intrinsic atomic orbitals. This thin cell's gap is wider than the bulk's, so it can hold a carrier on atoms that it would leave in a thick layer.", "bonds_in_HSE06": {"broken": ["Si6–H290", "Si7–Ge16"], "formed": ["Si7–H290", "Ge16–H290"]}, "reverse_barrier_eV": {"HSE06": 0.74, "HISS": 0.83, "r²SCAN": 0.73}, "eV over the neutral passivated site alone and a hole at the valence edge of Si₀.₇₅Ge₀.₂₅": {"top": {"HSE06": 2.58, "HISS": 2.64, "r²SCAN": 2.72}, "end": {"HSE06": 1.85, "HISS": 1.8, "r²SCAN": 1.99}}, "paths": {"HSE06": {"distance_along_it_angstrom": [0.0, 0.78, 1.74, 2.52, 3.17, 3.79, 4.37], "uncorrected_energy_eV": [0.0, 0.23, 1.47, 2.35, 1.89, 1.67, 1.61], "lengths_angstrom": {"Si6–H290": [1.47, 1.47, 1.5, 2.1, 2.66, 2.98, 3.22], "Si7–Ge16": [2.36, 2.37, 2.38, 2.56, 2.89, 3.04, 3.02], "Si7–H290": [4.03, 3.37, 2.67, 1.98, 1.59, 1.56, 1.57], "Ge16–H290": [3.2, 2.85, 2.03, 1.62, 1.65, 1.66, 1.68]}}, "r²SCAN": {"distance_along_it_angstrom": [0.0, 0.79, 1.71, 2.5, 3.17, 3.71, 4.4], "uncorrected_energy_eV": [0.0, 0.23, 1.39, 2.49, 2.04, 1.84, 1.76], "lengths_angstrom": {"Si6–H290": [1.47, 1.47, 1.49, 2.12, 2.68, 2.96, 3.23], "Si7–Ge16": [2.36, 2.37, 2.4, 2.56, 2.91, 3.04, 3.02], "Si7–H290": [4.03, 3.38, 2.64, 1.96, 1.58, 1.56, 1.57], "Ge16–H290": [3.2, 2.87, 2.1, 1.62, 1.64, 1.65, 1.68]}}}, "hydrogen's_vibrations_in_r²SCAN": {"moving_atoms_with_all_others_held": ["H290"], "harmonic_modes_per_cm": {"start": [580, 614, 2259], "top": ["792i", 577, 1731], "end": [649, 981, 1911]}, "zero_point_energy_to_add_eV": {"barrier": {"H": -0.071, "D": -0.05}, "reverse_barrier": {"H": -0.077, "D": -0.054}, "reaction_energy": {"H": 0.005, "D": 0.004}}}, "rates": {"about": "Estimates as (kT/h) exp(−barrier/kT), with any zero-point term above, and with no entropy or tunnelling. They are for atoms that already lie as at that end, so the supply of a reactant isn't in them. A barrier under 0.15 eV has none, nor has a path with no top between its ends, or an end that is held or that lies over a dip. The isotope ratio is from the harmonic partition functions of the modes above. An error of 0.1 eV is a factor of 18 at 125 °C, and of 6 at 400 °C.", "reverse at 125 °C": {"log10_per_second": {"HSE06": 4.5, "HISS": 3.4, "r²SCAN": 4.7}, "spread_in_decades": 1.3, "rate_over_that_with_D_for_every_moving_H": 2.0}, "reverse at 400 °C": {"log10_per_second": {"HSE06": 8.2, "HISS": 7.5, "r²SCAN": 8.3}, "spread_in_decades": 0.8, "rate_over_that_with_D_for_every_moving_H": 1.6}}, "electrons_in_HSE06": {"gap of Si₀.₇₅Ge₀.₂₅, eV": 0.91, "start": {"iao_charges": {"H290": -0.07, "Si6": 0.13, "Si7": 1.13, "Ge16": -0.19}, "hirshfeld_spins": {"Si27": 0.02, "Ge17": 0.02, "Ge23": 0.02, "Si29": 0.02}}, "top": {"iao_charges": {"H290": 0.06, "Si6": 0.03, "Si7": 1.16, "Ge16": -0.07}, "hirshfeld_spins": {"Si6": 0.54}, "localised orbitals over the valence edge of Si₀.₇₅Ge₀.₂₅": [{"eV": 0.36, "spin": "down", "filling": 0.0, "largest_shares": {"Si6": 0.35, "Si5": 0.06, "Ge16": 0.06, "H290": 0.05}}]}, "end": {"iao_charges": {"H290": -0.15, "Si6": 0.02, "Si7": 1.28, "Ge16": 0.13}, "hirshfeld_spins": {"Si6": 0.53}, "localised orbitals over the valence edge of Si₀.₇₅Ge₀.₂₅": [{"eV": 0.27, "spin": "down", "filling": 0.0, "largest_shares": {"Si6": 0.38, "Ge16": 0.07, "Si5": 0.07}}]}}, "ends_in_HSE06": {"start": [{"atom": "H290", "bonds_angstrom": {"Si6": 1.472}}, {"atom": "Si6", "bonds_angstrom": {"H290": 1.472, "Ge16": 2.361, "Ge9": 2.365, "Si5": 2.408}, "bond_angles_degrees": [104.3, 105.7, 108.7, 109.0, 111.0, 117.2]}, {"atom": "Si7", "bonds_angstrom": {"O108": 1.617, "O117": 1.622, "Ge16": 2.359, "Ge15": 2.368}, "bond_angles_degrees": [100.3, 104.2, 108.6, 111.3, 111.4, 119.3]}, {"atom": "Ge16", "bonds_angstrom": {"Si21": 2.357, "Si7": 2.359, "Si6": 2.361, "Si24": 2.389}, "bond_angles_degrees": [95.7, 100.5, 112.5, 113.4, 115.8, 119.9]}], "end": [{"atom": "H290", "bonds_angstrom": {"Si7": 1.57, "Ge16": 1.682}, "bond_angles_degrees": [136.2]}, {"atom": "Si6", "bonds_angstrom": {"Ge16": 2.343, "Ge9": 2.379, "Si5": 2.407}, "bond_angles_degrees": [92.1, 107.0, 108.9]}, {"atom": "Si7", "bonds_angstrom": {"H290": 1.57, "O108": 1.595, "O117": 1.599, "Ge15": 2.326}, "bond_angles_degrees": [97.1, 99.4, 107.1, 110.5, 112.0, 126.9]}, {"atom": "Ge16", "bonds_angstrom": {"H290": 1.682, "Si6": 2.343, "Si21": 2.37, "Si24": 2.394}, "bond_angles_degrees": [86.4, 99.6, 104.9, 107.2, 118.8, 130.7]}]}, "near_atoms_in_HSE06_angstrom": {"start": {"H290": [1.41, -1.32, -1.11], "Ge16": [0.07, 0.05, 1.45], "Si7": [-1.03, 1.65, 0.1], "Si6": [0.9, -1.77, 0.19], "O117": [-1.43, 1.03, -1.34], "O108": [0.08, 2.8, -0.12], "O213": [0.33, -0.06, -3.02], "Si257": [-0.81, 1.09, -2.85], "Si21": [-1.32, -1.25, 2.84], "Si24": [1.58, 1.45, 2.65], "Si5": [-0.74, -3.54, 0.19], "Si131": [0.69, -1.53, -3.57], "Si13": [-2.56, -2.56, 1.32], "O161": [-0.49, -2.47, -3.02], "O177": [-0.03, 2.49, -3.04], "Ge9": [2.71, -2.58, 1.48], "Ge15": [-2.65, 2.85, 1.34], "Si8": [1.24, 3.93, -0.1], "O276": [2.21, -2.08, -3.21], "O115": [-1.19, -4.19, -1.24], "Si30": [0.11, -2.62, 4.13], "Si20": [-3.91, 1.47, 2.81], "Si22": [1.52, -4.05, 2.88], "Ge23": [-1.22, 4.28, 2.66], "O111": [3.45, -3.71, -1.41], "Si243": [3.54, -3.01, -2.87]}, "top, those over 0.1 Å from the start": {"H290": [0.0, 0.0, 0.0], "Ge16": [0.16, 0.0, 1.61], "Si6": [0.9, -1.89, 0.21], "O117": [-1.51, 1.1, -1.34], "O108": [0.17, 2.71, -0.1], "O213": [0.3, -0.08, -2.87], "Si24": [1.67, 1.53, 2.67], "Si131": [0.69, -1.53, -3.47], "O276": [2.2, -2.07, -3.05]}, "end, those over 0.1 Å from the start": {"H290": [-1.01, 0.61, 0.9], "Ge16": [0.3, -0.17, 1.61], "Si7": [-1.21, 1.88, -0.01], "Si6": [0.89, -1.86, 0.09], "O117": [-1.55, 1.15, -1.39], "O108": [0.18, 2.65, -0.06], "O213": [0.28, -0.08, -2.88], "Si21": [-1.3, -1.35, 2.9], "Ge15": [-2.71, 2.99, 1.39], "O276": [2.2, -2.06, -3.06]}}, "other_routes_in_r²SCAN": ["Its top lies 0.00 eV over the given one's.", "Its top lies 0.03 eV over the given one's."], "run_times": ["r²SCAN relaxation in our DFT code (289 atoms): 197 s on 16 vCPUs (AMD EPYC).", "r²SCAN single point with a search for lower states in our DFT code, 4 runs (289 atoms): 242 to 658 s each on 32 vCPUs (AMD EPYC, Intel Xeon).", "sketches of the reaction's routes from a model of springs: 3 s on 2 vCPUs (AMD EPYC).", "searches for saddles and their ends with a learned potential, and not DFT (289 atoms): 19 s on one shared H100.", "r²SCAN single point in our DFT code, 4 runs (289 atoms): 100 to 339 s each on 32 vCPUs (AMD EPYC, Intel Xeon).", "r²SCAN relaxation of a reaction's end in our DFT code, 8 runs (289 atoms): 239 to 570 s each on 32 vCPUs (AMD EPYC, AMD EPYC 9755, Intel Xeon).", "r²SCAN elastic band in our DFT code, 3 runs (289 atoms): 2,484 to 3,918 s each on 32 vCPUs (AMD EPYC, Intel Xeon).", "HSE06 relaxation in our DFT code (289 atoms): 642 s on 32 vCPUs (AMD EPYC).", "HSE06 single point with a search for lower states in our DFT code (289 atoms): 87 s on one H200.", "HSE06 relaxation of a reaction's end in our DFT code (289 atoms): 35 s on one H100.", "HSE06 relaxation of a reaction's end in our DFT code (289 atoms): 808 s on 32 vCPUs (AMD EPYC).", "HSE06 elastic band in our DFT code (289 atoms): 10,990 s on 60 vCPUs (AMD EPYC).", "HSE06 single point with a search for lower states in our DFT code, 3 runs (289 atoms): 77 to 99 s each on one H100.", "HISS single point with a search for lower states in our DFT code, 4 runs (289 atoms): 85 to 113 s each on one H100.", "r²SCAN displacements of hydrogen in our DFT code, 3 runs (289 atoms): 431 to 1,515 s each on 32 vCPUs (Intel Xeon)."]}